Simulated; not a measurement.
{"formula": "BaZrS3", "space_group": "Pnma", "property": "relaxed structure and ground state", "method": {"name": "BEEF-vdW", "program": "VASP 6.6.1", "in_general": "The crystal is relaxed with density functional theory in VASP, a plane-wave PAW code, using BEEF-vdW, a nonlocal van der Waals functional that was trained on molecules, solids and surfaces, with spin. DFT starts from a learned potential's guess (PET-MAD or PET-OMat) where that lies near the starting structure, and from the starting structure too where the guess goes far. A few collinear magnetic orders are tried wherever a moment survives, and the relaxation keeps the starting symmetry unless such an order lowers it. All this is at 0 K, for perfectly ordered crystals, without zero-point energy, spin–orbit coupling or a Hubbard U. VASP gives the energies, forces and stresses, and our own optimiser moves the atoms and the cell, with the stress corrected for the finite cutoff."}, "values": {"volume_Å3_per_atom": 25.48, "density_g_per_cm3": 4.23, "formation_energy_eV_per_atom": -1.907, "band_gap_eV": 1.17, "least_direct_gap_eV": 1.17, "magnetic_order": "none"}, "structure": {"cell": {"a": 7.162, "b": 10.068, "c": 7.068}, "sites": [["Ba", "4c", 0.0485, 0.25, 0.4897], ["Zr", "4a", 0, 0, 0], ["S", "4c", 0.4935, 0.25, 0.565], ["S", "8d", 0.2107, 0.5338, 0.7109]], "relaxed_in": "BEEF-vdW", "starting_structure": "a calculated one from the Materials Project", "before_relaxation": {"space_group": "Pnma", "cell": {"a": 7.134, "b": 10.042, "c": 7.064}, "sites": [["Ba", "4c", 0.043, 0.25, 0.4912], ["Zr", "4a", 0, 0, 0], ["S", "4c", 0.4942, 0.25, 0.5609], ["S", "8d", 0.2133, 0.5318, 0.7134]]}}, "notes_on_the_results": {"notes": ["Relaxed BaZrS₃: space group Pnma, 20 atoms in the primitive cell, 25.48 Å³ per atom, 4.23 g/cm³", "Neighbours: Ba has 10 S (8 at 3.17 to 3.46 and 2 at 3.94 to 4.01 Å) [2 more S at 4.30 Å]. Zr has 6 S (4 at 2.56 and 2 at 2.58 Å) [ZrS₆ octahedron]. S1 has 2 Zr at 2.56 Å (159° apart) and 4 Ba (2 at 3.17 to 3.23 and 2 at 3.94 to 4.01 Å). S2 has 2 Zr at 2.56 and 2.58 Å (157° apart) and 3 Ba (1 at 3.19, 1 at 3.40 and 1 at 3.46 Å).", "Formation energy: −1.907 eV per atom, from bcc Ba (space group Im-3m), hcp Zr (space group P6_3/mmc) and orthorhombic S₈ (space group Fddd).", "Magnetism: no moments survive from a start with parallel spins.", "Band gap (BEEF-vdW): 1.17 eV, direct, at Γ."]}, "run_times": {"this_calculation": ["VASP, BEEF-vdW single point, 2 runs (20 atoms): 70 s (12 k-points, spin-polarised, light settings) and 2.3 min (36 k-points) on 32 vCPUs.", "The learned potential PET-OMat, finite-difference Hessian to precondition DFT's relaxation (20 atoms): 9 s on 4 vCPUs (Intel Xeon).", "VASP, BEEF-vdW relaxation (20 atoms, 12 k-points, 3 steps): 1.9 min on 32 vCPUs (Intel Xeon).", "VASP, BEEF-vdW single point with band energies (20 atoms, 24 k-points, bands at 60 k-points): 6.4 min on 32 vCPUs (AMD EPYC).", "Together these used 6.3 vCPU-hours."]}}